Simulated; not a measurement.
{"formula": "Sr2GaTaO6", "space_group": "Fm-3m", "property": "elastic stiffness", "method": {"name": "r²SCAN, from the stresses under strains of about 1% with the atoms relaxed, at 0 K", "program": "dft", "known_error": "In our tests of r²SCAN on semiconductors and insulators without moments, the bulk modulus was typically 6% from the measured one (167 crystals), and the shear modulus 4%, mostly too high (57)."}, "notes": ["The constants are the independent ones, in Voigt's notation.", "The first three moduli are a polycrystal's, as Hill's means of Reuss's and Voigt's bounds, and they give the sound speeds and the Debye temperature. The hydrostatic bulk modulus is a single crystal's, in the limit of zero pressure. The minimum conductivity is Cahill's estimate of what vibrations alone would carry in the same solid fully disordered, at high temperature, and isn't the crystal's.", "An elastically stable crystal can still have unstable vibrations.", "The values leave out spin–orbit coupling.", "The remaining notes are on the crystal's structure and ground state.", "A measured crystal that otherwise matches it is reported with a distortion to a lower symmetry, which the calculated one lacks.", "In a wide-gap oxide of Ti, V, Nb, Ta, Mo or W, the gap in r²SCAN is typically 0 to 15% below the measured edge of absorption, by our tests.", "With spin–orbit coupling a gap in r²SCAN is usually too narrow, so it needn't be nearer the real one than the gap without."], "values": {"bulk_modulus_GPa": 183, "shear_modulus_GPa": 104, "young_modulus_GPa": 262, "poisson_ratio": 0.26, "elastically_stable": true, "elastic_constants_GPa": {"C11": 307, "C12": 122, "C44": 112}, "density_g_per_cm3": 7.05, "hydrostatic_bulk_modulus_GPa": 183, "bulk_modulus_bounds_GPa": [183, 183], "shear_modulus_bounds_GPa": [104, 104], "universal_anisotropy_index": 0.04, "bulk_over_shear_modulus": 1.76, "young_moduli_along_x_y_z_GPa": [238, 238, 238], "linear_compressibilities_along_x_y_z_per_TPa": [1.82, 1.82, 1.82], "longitudinal_sound_speed_km_per_s": 6.76, "transverse_sound_speed_km_per_s": 3.84, "mean_sound_speed_km_per_s": 4.27, "debye_temperature_K": 551, "minimum_lattice_thermal_conductivity_W_per_m_K": 1.5}, "structure": {"cell": {"a": 7.892}, "sites": [["Sr", "8c", 0.25, 0.25, 0.25], ["Ga", "4a", 0, 0, 0], ["Ta", "4b", 0.5, 0.5, 0.5], ["O", "24e", 0.2498, 0, 0]], "relaxed_in": "r²SCAN", "starting_structure": "a calculated one from the Open Quantum Materials Database"}, "ground_state": {"method": "r²SCAN", "program": "dft", "energy_above_hull_meV_per_atom": 0, "magnetic_order": "none"}, "run_times": {"this_property": ["r²SCAN relaxation in a fixed cell for the elastic constants, 2 runs (10 atoms, 6×6×6 k-mesh, 3 steps): 7 to 9 s each on 16 vCPUs (AMD EPYC)."]}}